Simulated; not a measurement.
{"formula": "Ni2InSe3", "space_group": "P-3m1", "property": "band gap", "method": {"name": "HSE06, without phonons or spin–orbit coupling", "program": "dft", "known_error": "In our tests HSE06 left no gap in two magnets that are measured to have one of about 1 eV or more."}, "notes": ["The calculation keeps the crystal's symmetry, so it could miss a gap that needs orbitals or charges to order, or atoms to pair.", "The remaining notes are on the crystal's structure and ground state.", "Without a U, r²SCAN can turn an insulating sulfide or selenide with moments into a metal, as r²SCAN did GaV₄S₈ in our tests, though most such metals had no gap in HSE06 either.", "r²SCAN can give a metal moments that are too large, or that the real one lacks, and can choose the wrong order."], "caution": "The crystal's structure or ground state is in some doubt; see the notes after the results.", "structure": {"cell": {"a": 7.129, "c": 5.191}, "sites": [["Ni", "1a", 0, 0, 0], ["Ni", "3e", 0.5, 0, 0], ["In", "2d", "1/3", "2/3", 0.3521], ["Se", "6i", 0.174, 0.826, 0.7669]], "relaxed_in": "r²SCAN", "starting_structure": "a calculated one from the Alexandria database"}, "values": {"band_gap_eV": 0.0}, "ground_state": {"method": "r²SCAN", "program": "dft", "energy_above_hull_meV_per_atom": 56, "band_gap_eV": 0.0, "magnetic_order": "antiferromagnetic", "kind_of_order_is_decided_in_this_method": false}, "notes_on_the_results": {"notes": ["The remaining notes are on the crystal's structure and ground state.", "The magnetic order is undecided, since the states that were compared may fill their orbitals differently.", "Against the structure on which the magnetic orders were first compared, the lowest one's relaxation strains the crystal by up to 1.5% and shifts atoms by up to 0.04 Å."]}, "run_times": {"this_property": ["HSE06 single point with band energies, 2 runs (24 atoms, 36 k-points, bands at 11 k-points, spin-polarised): 2.7 to 2.9 min each on 32 vCPUs.", "PBEsol+U single point, 5 runs (24 atoms, 6 k-points, spin-polarised): 15 to 72 s each on 4 vCPUs, summing to 3.3 min.", "PBEsol+U search for the lowest filling of the orbitals (24 atoms, 6 k-points, spin-polarised, light settings): 1.9 min on 4 vCPUs (Intel Xeon).", "PBEsol+U single point (24 atoms, 6 k-points, spin-polarised): 73 s on 4 vCPUs (Intel Xeon).", "Together these used 3.4 vCPU-hours."]}}